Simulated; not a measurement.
{"formula": "SrPdF6", "space_group": "R-3m", "property": "refractive index and optical absorption", "method": {"name": "r²SCAN by independent particles, moved to HSE06's gap, without excitons, local fields, phonons or spin–orbit coupling", "program": "dft", "known_error": "In our tests on 54 crystals with direct gaps over 1.2 eV, it missed the refractive index measured below the gap by 3% on average, while Abbe numbers were about a quarter too high, and absorption near the edge was often only half the measured."}, "notes": ["If this gap lies between the filled and the empty d levels of Pd, excitations within that shell can absorb light far below it.", "The onsets share the error of HSE06's gap. We have no test on such crystals, and in our tests on nine compounds of Pd, Pt or Ir without moments, none an oxide, fluoride or chloride, HSE06 missed the measured gap by 0.3 eV on average, either way.", "Coordinates of k are in the reciprocal axes of the conventional cell.", "The remaining notes are on the crystal's structure and ground state.", "In our tests on compounds of Rh, Ir, Pd, Pt or Au with oxygen or a halogen, the gap in r²SCAN was typically 30 to 50% narrower than HSE06's, which may itself be too wide."], "caution": "The crystal's structure or ground state is in some doubt; see the notes after the results.", "values": {"refractive_index_at_long_wavelengths": 1.73, "electronic_permittivity": 3.01, "refractive_index_at_589_nm": 1.77, "refractive_index_at_589_nm_by_polarisation": {"across c": 1.73, "along c": 1.84}, "birefringence_at_long_wavelengths": 0.098, "birefringence_at_589_nm": 0.106, "abbe_number": 30, "onset_of_direct_absorption_at_1_per_μm_eV": 4.52, "onset_above_band_gap_eV": 0.29, "onset_of_direct_absorption_at_10_per_μm_eV": 5.82, "direct_absorption_at_589_nm_per_μm": 0, "efficiency_of_an_ideal_solar_cell_0.5_μm_thick_by_direct_absorption_percent": 0.0}, "structure": {"cell": {"a": 7.236, "c": 6.922}, "sites": [["Sr", "3a", 0, 0, 0], ["Pd", "3b", 0, 0, 0.5], ["F", "18h", 0.1188, 0.8812, 0.6733]], "relaxed_in": "r²SCAN", "starting_structure": "a calculated one from the Alexandria database"}, "ground_state": {"method": "r²SCAN", "program": "dft", "energy_above_hull_meV_per_atom": 7, "magnetic_order": "none"}, "notes_on_the_results": {"notes": ["Every transition is moved up by 1.78 eV, which makes the least direct gap 4.34 eV, as in HSE06. The band gap in HSE06 is 4.23 eV, and without phonons nothing is absorbed between the two.", "The transition across r²SCAN's least direct gap, at a point near k = (0.33, 0.67, 0.27), is forbidden or nearly so: its Kane energy 2|p|²/m is under 0.01 eV. The first transition at that point whose mean Kane energy is 1 eV or more lies 2.01 eV higher.", "Up to 11 eV, the mean ε₂, smoothed by 0.1 eV, has peaks of 0.52 at 4.8 eV, 6.4 at 6.4 eV and 4.6 at 7.4 eV.", "The remaining notes are on the crystal's structure and ground state.", "The crystal lies 7 meV per atom above another structure of this formula, one built by analogy with a form of BaIrF₆, in space group R-3."]}, "run_times": {"this_property": ["HSE06 single point with band energies (8 atoms, 5×5×5 k-mesh, bands at 5 k-points): 13 s on 16 vCPUs (AMD EPYC).", "r²SCAN single point with independent-particle optics (8 atoms, 160 k-points, 69 bands, k·p interpolation between the k-points): 32 s on 4 vCPUs (AMD EPYC).", "r²SCAN single point with independent-particle optics (8 atoms, 160 k-points, 1 k-point for the optics, 23 empty bands): 9 s on 4 vCPUs (AMD EPYC).", "Together these used 6.2 vCPU-minutes."]}}